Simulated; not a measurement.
{"formula": "Cu2Al2Te3Se", "space_group": "C2", "property": "point defect", "of": {"defect": "Cr on Cu's site"}, "method": {"name": "HSE06 supercell at one k-point, with the atoms held where r²SCAN+rVV10 left them after a search in PBEsol, and corrected for its size", "program": "VASP 6.6.1, with our DFT code for the band gap and the permittivities, and pydefect 0.10.1 for the correction", "known_error": "Twelve levels of V to Ni in five semiconductors, none an oxide or halide, lay 0.2 eV too near the valence band on average and up to 0.75."}, "notes": ["Charges from +3 to −3 were calculated, in a supercell of 48 atoms whose images lie 11.0 Å apart. There, at one mean-value k-point, away from Γ, VASP relaxed 38 defect structures with PBEsol, and then, with r²SCAN+rVV10, the best at each charge that the defect held. A relaxation stops, often at its first step in the second functional, once it is predicted to gain under 4 meV more in the first or 8 meV in the second, and that gain is counted. One that runs out of steps may have up to 50 meV left. The size correction (after Kumagai and Oba) uses a static permittivity of 9.7 to 10.1 by axis.", "Where Cr has a partly filled d or f shell, its levels are less sure, since its structures and spins come from semilocal functionals, and a hybrid too can misplace such a shell.", "Only the nearest neighbours are listed, so longer bonds may be left out.", "The remaining notes are on the crystal's structure and ground state.", "r²SCAN+rVV10 puts Cu's and Ag's filled d levels too high, so such a compound's gap is typically 0.6 to 1.1 eV too narrow, and can close."], "values": {"host_band_gap_eV": 2.05, "stable_charges": [1, 0], "transition_levels": [{"charges": "+1/0", "above_valence_band_eV": 0.37, "below_conduction_band_eV": 1.68}]}, "structure": {"cell": {"a": 13.076, "b": 5.901, "c": 5.909, "beta": 116.39}, "sites": [["Cu", "4c", 0.1195, 0, 0.8569], ["Al", "4c", 0.1204, 0.474, 0.3827], ["Te", "2a", 0, 0.7421, 0], ["Te", "4c", 0.2498, 0.7359, 0.7594], ["Se", "2b", 0, 0.236, 0.5]], "relaxed_in": "r²SCAN+rVV10", "starting_structure": "a calculated one from the Open Quantum Materials Database"}, "ground_state": {"method": "r²SCAN+rVV10", "program": "our DFT code", "energy_above_hull_meV_per_atom": 13, "magnetic_order": "none"}, "notes_on_the_results": {"notes": ["VASP then ran HSE06 on six of the defect's structures and on the perfect cell, with the atoms held. Those are the states that were stable in r²SCAN or might become so, with any other spin that lay lowest in PBEsol but that neither of the two could hold, and the hybrid hasn't tested any other charge. The valence-band top is the perfect cell's highest level, moved by r²SCAN's step from its k-point to the true top, and the gap of 2.0 eV is HSE06's by our DFT code. These values leave out spin–orbit coupling, which narrows the ground state's gap by 0.10 eV.", "As the Fermi level rises through the gap, the defect's charge goes from +1 to 0. (+1/0) lies 0.37 eV above the valence-band top and 1.68 eV below the conduction-band bottom. No negative state was found to be stable in the gap (though the crossing (0/−2) lies only 0.26 eV inside the conduction band).", "Counting from the valence-band top, the study from r²SCAN+rVV10's energies, in the same gap, has (+1/0) at 0.58 eV.", "At a charge of +1, with four unpaired electrons and 94% of the atoms' spin on one Cr, it has 1 Se at 2.50 Å and 3 Te at 2.65 to 2.71 Å, where Cu had 1 Se at 2.43 Å and 3 Te at 2.57 Å. At a charge of 0, with five unpaired electrons and 95% of the atoms' spin on one Cr, it has 1 Se at 2.52 Å and 3 Te at 2.70 Å, where Cu had 1 Se at 2.43 Å and 3 Te at 2.57 Å.", "In HSE06 some of the charge is in a band at a charge of +3, +2 and −1, so those are left out."]}, "run_times": {"this_property": ["Our DFT code, r²SCAN single point, 2 runs (8 atoms): 12 s (48 k-points) and 21 s (200 k-points) on 4 vCPUs (AMD EPYC).", "Our DFT code, r²SCAN single point with band energies, 3 runs (8 atoms): from 11 s (48 k-points, bands at 20 k-points) to 24 s (48 k-points, bands at 106 k-points) on 4 vCPUs (AMD EPYC), summing to 57 s.", "Our DFT code, HSE06 single point with band energies (8 atoms, 75 k-points, bands at 3 k-points): 2.0 min on 16 vCPUs (AMD EPYC).", "Our DFT code, r²SCAN DFPT Γ-point phonons, permittivity and Born charges with their ground state (8 atoms, 128 k-points, further k-points of its own for the field's response): 1.7 min on 16 vCPUs (AMD EPYC).", "pydefect, finite-size charge corrections, 47 runs: 2 to 3 s each on 4 vCPUs, summing to 2.1 min.", "Its runs, timed or not, include those on the perfect crystal, and the semilocal search for the defect's structures."]}}